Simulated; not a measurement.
{"formula": "FeNi2Pt6", "space_group": "P4_2/mnm", "property": "Bader charges", "method": {"name": "r²SCAN, with Bader's analysis of the density", "program": "our DFT code", "known_error": "In our tests on over 100 crystals, our DFT code's and VASP's mean charges of an element differed by 0.01 e in the median, and by about 0.3 e at most, in perchlorates, where our DFT code's match a calculation with all the electrons."}, "notes": ["Sites are numbered by element in the order of the structure's list, and are given only where an element's atoms differ by 0.05 e or more.", "A Bader charge is not an oxidation state: in a salt it's usually smaller, and in an alloy it also counts how the atoms share the space.", "Our own script averages the atoms' charges, and gives any maximum of the density on a bond between two like atoms of a non-metal or metalloid to those atoms.", "Electrons between the atoms, as in an electride, count as an atom's unless the density has a maximum there.", "The values leave out spin–orbit coupling.", "The remaining notes are on the crystal's structure and ground state.", "r²SCAN puts the magnetic metals Cr, Fe and Co too low in energy beside many of their compounds, so one that has been made can seem unstable, most of all where that element is among its competing phases.", "r²SCAN can give a metal moments that are too large, or that the real one lacks, and can choose the wrong order."], "caution": "The crystal's structure or ground state is in some doubt; see the notes after the results.", "values": {"mean_charges_e": {"Fe": 0.99, "Ni": 0.44, "Pt": -0.31}, "charges_of_unlike_sites_e": {"Pt1": -0.35, "Pt2": -0.29}, "mean_basin_volumes_Å3": {"Fe": 9.2, "Ni": 10.0, "Pt": 16.2}}, "structure": {"cell": {"a": 8.076, "c": 3.877}, "sites": [["Fe", "2a", 0, 0, 0], ["Ni", "4f", 0.3292, 0.3292, 0], ["Pt", "4g", 0.3471, 0.6529, 0], ["Pt", "8i", 0.0046, 0.6754, 0]], "relaxed_in": "r²SCAN", "starting_structure": "a calculated one from the Alexandria database"}, "ground_state": {"method": "r²SCAN", "program": "our DFT code", "energy_above_hull_meV_per_atom": 12, "magnetic_order": "ferromagnetic"}, "notes_on_the_results": {"notes": ["The remaining notes are on the crystal's structure and ground state.", "The crystal lies 12 meV per atom above another structure of this formula, one built by analogy with a form of FeNi₂Pd₆, in space group Fmmm."]}, "run_times": {"this_property": ["Our DFT code, r²SCAN single point with Bader charges (18 atoms, 350 k-points, spin-polarised): 3.2 min on 16 vCPUs (Intel Xeon)."]}}